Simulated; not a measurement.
{"formula": "MnFe2O4", "space_group": "Fd-3m", "property": "the elastic constants, and the bulk, shear and Young's moduli, in HSE06", "method": {"name": "small strains in HSE06, starting from the crystal as relaxed in HSE06", "program": "dft", "run_in": "HSE06", "as_run": ["The DFT code strained the relaxed crystal in HSE06. Its stresses aren't corrected for its coarse k-mesh, since r²SCAN may not hold this insulator's state."], "in_general": "The crystal is relaxed in HSE06, with D3 dispersion if its ground state is in HSE06+D3 or has layers, chains or molecules, and strained slightly along each independent direction, in its magnetic order. Each cell's atoms are relaxed on a coarse k-mesh, and r²SCAN's change of stress on a fine one corrects for that, except in magnetic, correlated or nearly gapless insulators. The moduli are Hill's means at 0 K. The DFT code relaxes the crystal and each strained cell's atoms, and gives the stresses. Our own scripts combine them and fit the constants.", "caveats": ["It is calculated as a normal spinel, with all the Mn on the tetrahedral sites. Real samples are partly inverted."]}, "notes": ["The DFT code strained the relaxed crystal in HSE06. Its stresses aren't corrected for its coarse k-mesh, since r²SCAN may not hold this insulator's state."], "structure": {"origin_choice": 2, "cell": {"a": 8.508}, "sites": [["Mn", "8a", 0.125, 0.125, 0.125], ["Fe", "16d", 0.5, 0.5, 0.5], ["O", "32e", 0.2615, 0.2615, 0.2615]], "relaxed_in": "HSE06", "starting_structure": "a measured one from the Crystallography Open Database"}, "values": {"bulk_modulus_in_HSE06_in_GPa": 175, "shear_modulus_in_HSE06_in_GPa": 67, "Young's_modulus_in_HSE06_in_GPa": 179}, "notes_on_the_results": {"notes": ["Elastic constants in GPa (atoms relaxed under strains of about 1%): C₁₁ = 234, C₁₂ = 146, C₄₄ = 89.3.", "A polycrystal, by Hill's mean: bulk modulus 175 GPa, shear modulus 67.3 GPa, Young's modulus 179 GPa, Poisson's ratio 0.33."]}, "run_times": {"this_calculation": ["HSE06 relaxation in a fixed cell for the elastic constants, 3 runs (14 atoms, 4×4×4 k-mesh, spin-polarised): from 43 s (1 step) to 12 min (6 steps) on 16 vCPUs (Intel Xeon), summing to 23 min."]}}